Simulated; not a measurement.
{"formula": "TaV4Mn5", "space_group": "P4/mmm", "property": "magnetic ground state among collinear orders", "method": {"name": "r²SCAN", "program": "dft", "known_error": "On metals of V to Ni other than oxides and halides in our tests, it told rightly whether a magnet has a net moment or is an antiferromagnet in 82 of 96, made strong magnets' net moments 14% too large on average, and gave moments to 13 of 22 that have no magnetic order. Its competing phases and elements may have used any of our builds. Put on one zero, their energies agreed within 0.13 meV per atom in nine of ten, but about one magnetic run in fifty ended in another state."}, "notes": ["The moments are spins alone, and a site's is that within a sphere whose radius is about 0.4 of its atom's shortest bond.", "A label such as V1 counts that element's sites, in the structure's order.", "The values with spin–orbit coupling rest on a further run, with no atom moved and the spins started along c. All the others leave it out.", "Plain r²SCAN's moments in the antiferromagnetic metals that we tested were about right where the measured ones are large, but 1 to 2 μB too high where those are about 2 μB or less. Plain r²SCAN also gives moments, small or large, to many metals that have no magnetic order.", "r²SCAN's large moments on V made several metals' volumes over 5% too large in our tests."], "caution": "Some of these results are doubtful; see the notes after them.", "structure": {"cell": {"a": 2.958, "c": 15.585}, "sites": [["Ta", "1a", 0, 0, 0], ["V", "2g", 0, 0, 0.2102], ["V", "2g", 0, 0, 0.4036], ["Mn", "1d", 0.5, 0.5, 0.5], ["Mn", "2h", 0.5, 0.5, 0.1177], ["Mn", "2h", 0.5, 0.5, 0.3081]], "relaxed_in": "r²SCAN", "starting_structure": "a calculated one from the Alexandria database"}, "values": {"magnetic_order": "antiferromagnetic", "kind_of_order_is_decided_in_this_method": true, "net_moment_μB_per_formula_unit": 0.0, "site_moments_μB": {"V1": [1.95, -1.95], "V2": [1.96, -1.96], "Mn1": [2.63, -2.63], "Mn2": [2.76, -2.76], "Mn3": [2.67, -2.67]}, "with_spin_orbit": {"sizes_of_spin_moments_μB": {"V": 1.95, "Mn": {"from": 2.63, "to": 2.77}}}, "without_it_on_the_same_k_points": {"sizes_of_spin_moments_μB": {"V": 1.95, "Mn": {"from": 2.63, "to": 2.77}}}, "list_of_orders": [{"order": "the ground state's order (spins opposed in all of the Mn2–V1 pairs at 2.54 Å, all of the Mn3–V2 pairs at 2.57 Å and all of the Mn2–Mn2 pairs at 3.67 Å)", "energy_meV_per_magnetic_atom": -23}, {"order": "Mn opposed to V (spins opposed in all of the Mn2–V1 pairs at 2.54 Å, all of the Mn3–V2 pairs at 2.57 Å and none of the Mn2–Mn2 pairs at 3.67 Å)", "energy_meV_per_magnetic_atom": 0}, {"order": "spins opposed in none of the Mn2–V1 pairs at 2.54 Å, all of the Mn3–V2 pairs at 2.57 Å and none of the Mn2–Mn2 pairs at 3.67 Å (0.2 to 1.9 μB on V)", "energy_meV_per_magnetic_atom": 140}]}, "ground_state": {"method": "r²SCAN", "program": "dft", "energy_above_hull_meV_per_atom": 25}, "notes_on_the_results": {"notes": ["By their coarse meshes of k-points, the list's energies can be several meV off.", "Spins are opposed in all of the Mn2–V1 pairs at 2.54 Å and in all of the Mn3–V2 pairs at 2.57 Å. The spins form alternating (001) layers, 1.4 to 3.7 Å apart.", "This is the lowest state found from 95 collinear starts. The list's distances and energies, per V or Mn atom, are from rougher runs with fewer k-points, on one structure close to the final one. With the two compared states relaxed and with the full k-points, this state lies 15.4 meV per V or Mn atom below the state that parallel spins led to. Some spins of a parallel start turned over by themselves, so there is no relaxed parallel state to compare with."]}}